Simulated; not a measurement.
{"formula": "Na2Mg3F8", "space_group": "C2/m", "property": "spin–orbit splittings at the band edges", "method": {"name": "r²SCAN with spin–orbit coupling", "program": "dft", "known_error": "In our tests on 11 semiconductors with no atom heavier than tellurium, r²SCAN's split-off energies were typically 5% under the measured ones (in Carrier and Wei, arXiv:cond-mat/0403409), while its gaps are usually too narrow, and its spin splittings have had only one test against measurement (Sakano et al., arXiv:1205.3005)."}, "notes": ["The bands, and so the gap, were made self-consistent with spin–orbit coupling, with no atom moved.", "The crystal has an inversion, which with time reversal keeps every level twofold, so no band's spins are split.", "Coordinates of k are in the reciprocal axes of the conventional cell.", "The remaining notes are on the crystal's structure and ground state.", "The gap of a halide in r²SCAN is typically 25 to 35% too narrow, by our tests."], "structure": {"cell": {"a": 10.961, "b": 6.09, "c": 5.143, "beta": 110.08}, "sites": [["Na", "4i", 0.2782, 0, 0.8451], ["Mg", "2a", 0, 0, 0], ["Mg", "4h", 0, 0.2611, 0.5], ["F", "4i", 0.0982, 0, 0.41], ["F", "4i", 0.3945, 0, 0.5613], ["F", "8j", 0.1055, 0.2215, 0.8934]], "relaxed_in": "r²SCAN", "starting_structure": "a calculated one from the Alexandria database"}, "values": {"r²SCAN_gap_without_the_coupling_eV": 7.62, "r²SCAN_gap_with_the_coupling_eV": 7.62, "valence_top_at": "near k = (0.42, 0.5, −0.46)", "conduction_bottom_at": "Γ", "valence_spin_splitting_meV": 0, "valence_spin_splitting_coefficient_α_eV_Å": 0, "conduction_spin_splitting_meV": 0, "conduction_spin_splitting_coefficient_α_eV_Å": 0}, "ground_state": {"method": "r²SCAN", "program": "dft", "energy_above_hull_meV_per_atom": 40, "magnetic_order": "none"}, "notes_on_the_results": {"notes": ["Without the coupling, neither edge is a threefold level that lies clear of the other bands, so no split-off energy is given."]}, "run_times": {"this_property": ["r²SCAN+SOC single point with band energies (13 atoms, 60 k-points, with a search for the band edges over many further k-points): 7 s on 16 vCPUs (AMD EPYC)."]}}